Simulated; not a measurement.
{"formula": "RbInGa2Cl8", "space_group": "P-3", "property": "effective masses", "method": {"name": "r²SCAN+rVV10 without spin–orbit coupling or phonons, as the bare bands' conductivity masses, averaged over each edge's carriers at 300 K", "program": "The DFT code and BoltzTraP2 26.3.1", "known_error": "We have no test on bands as narrow as its holes', whose masses depend strongly on the functional, and whose real carriers often hop as small polarons, while in our tests the electrons' masses of 12 semiconductors were 8% off HSE06's."}, "notes": ["A carrier's mass is the harmonic mean over directions.", "The distance to the next band is the least at one k-point, among the states within 0.1 eV of the edge.", "The remaining notes are on the crystal's structure and ground state.", "The gap of a halide in r²SCAN+rVV10 is typically 25 to 35% too narrow, by our tests."], "structure": {"cell": {"a": 6.365, "c": 10.41}, "sites": [["Rb", "1a", 0, 0, 0], ["In", "1b", 0, 0, 0.5], ["Ga", "2d", "1/3", "2/3", 0.2147], ["Cl", "2d", "1/3", "2/3", 0.0054], ["Cl", "6g", 0.005, 0.3441, 0.2811]], "relaxed_in": "r²SCAN+rVV10", "starting_structure": "a calculated one from the Alexandria database"}, "values": {"electron_mass_mₑ": 0.58, "electron_masses_by_direction_mₑ": {"in the ab plane": 0.6, "along c": 0.54}, "electron_density_of_states_mass_mₑ": 0.56, "effective_density_of_conduction_states_at_300_K_per_cm3": 1e+19, "conduction_bottom_at": "A", "distance_to_the_next_conduction_band_eV": 0.65, "hole_mass_mₑ": 3.4, "hole_masses_by_direction_mₑ": {"in the ab plane": 14, "along c": 1.4}, "hole_density_of_states_mass_mₑ": 7.0, "effective_density_of_valence_states_at_300_K_per_cm3": 4.6e+20, "valence_top_at": "A", "distance_to_the_next_valence_band_eV": 1.23}, "ground_state": {"method": "r²SCAN+rVV10", "program": "dft", "energy_above_hull_meV_per_atom": 26, "magnetic_order": "none"}, "run_times": {"this_property": ["r²SCAN+rVV10 single point with band energies, 5 runs (12 atoms, 24 k-points): from 8 s to 19 s (both of those: bands at 320 k-points) on 16 vCPUs, summing to 59 s.", "r²SCAN+rVV10 single point with band energies (12 atoms, 24 k-points, bands at 1 k-point): 6 s on 4 vCPUs (Intel Xeon).", "BoltzTraP2, band interpolation and Boltzmann transport (12 atoms, 3 bands, 404 irreducible k-points): 5 s on 4 vCPUs (AMD EPYC).", "Together these used 16 vCPU-minutes."]}}